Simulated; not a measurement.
{"formula": "Ta3V8W", "space_group": "P3m1", "property": "plasma frequency and Fermi velocity", "method": {"name": "r²SCAN", "program": "The DFT code and BoltzTraP2 26.3.1", "known_error": "In our tests on 28 metals, its plasma frequencies missed the measured ones by 13% in the median and were mostly too high, most of all in the magnets Fe and FeSn, at 1.7 and 2.6 times the measured."}, "notes": ["BoltzTraP2 interpolated the bands from 348 irreducible k-points. The sums over the Fermi surface are at 300 K, without spin–orbit coupling. The plasma frequency is Drude's, unscreened. All electrons are taken to have one mean free path λ, which isn't calculated. Correlations that make electrons heavier are left out."], "structure": {"cell": {"a": 5.032, "c": 8.043}, "sites": [["Ta", "1a", 0, 0, 0], ["Ta", "1a", 0, 0, 0.3782], ["Ta", "1b", "1/3", "2/3", 0.5037], ["V", "1c", "2/3", "1/3", 0.4401], ["V", "1c", "2/3", "1/3", 0.9393], ["V", "3d", 0.4972, 0.5028, 0.187], ["V", "3d", 0.8358, 0.1642, 0.692], ["W", "1b", "1/3", "2/3", 0.8787]], "relaxed_in": "r²SCAN", "starting_structure": "a calculated one from the Alexandria database"}, "values": {"plasma_frequency_eV": 2.96, "rms_fermi_velocity_1e5_m_per_s": 3.1, "resistivity_times_mean_free_path_1e-16_ohm_m2": 18.3, "lowest_plasma_frequency_eV": 2.01, "highest_plasma_frequency_eV": 3.33, "resistivity_times_mean_free_path_along_best_axis_1e-16_ohm_m2": 14.3, "resistivity_times_mean_free_path_along_worst_axis_1e-16_ohm_m2": 40.6}, "ground_state": {"method": "r²SCAN", "program": "dft", "energy_above_hull_meV_per_atom": 7, "magnetic_order": "none"}, "notes_on_the_results": {"notes": ["The plasma frequency is 3.33 eV in the ab plane and 2.01 along c, with a root mean square of 2.96. On their own k-mesh, these sums have 0.51 states per eV and atom at the Fermi level.", "The resistivity times λ is 14.3 × 10⁻¹⁶ Ω m² in the ab plane and 40.6 along c, with a harmonic mean of 18.3."]}, "run_times": {"this_property": ["r²SCAN single point with band energies (12 atoms, 288 k-points, bands at 54 k-points): 30 s on 4 vCPUs (AMD EPYC).", "r²SCAN single point with band energies, 4 runs (12 atoms, 288 k-points): from 17 s (bands at 147 k-points) to 34 s (bands at 320 k-points) on 16 vCPUs (AMD EPYC), summing to 1.7 min.", "BoltzTraP2, band interpolation and Boltzmann transport, 3 runs (12 atoms, 9 bands): from 4 s (54 irreducible k-points) to 6 s (348 irreducible k-points) on 4 vCPUs (AMD EPYC), summing to 15 s.", "Together these used 30 vCPU-minutes."]}}